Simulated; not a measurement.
{"material": "bilayer FeO(OH)", "family": "bilayers of layered halides, oxides and other crystals", "design": {"layer": "FeO(OH)"}, "joint": "bilayer FeO(OH)", "method": "Two layers in vacuum, at 0 K, with their atoms and lattice relaxed in r²SCAN+rVV10 (PAW, 500 eV, and 700 eV for the lattice). They are also pressed up to 1.2 Å closer and relaxed again, and the lower minimum is kept. Stiffnesses are those between the layers' centres of mass, with each plane of atoms free to move as a whole, and that for shear is the mean of two directions. The parted layers keep the joint's lattice. Where a crystal has two unlike gaps that alternate, only one is calculated. What is given for one layer is the bottom one's, and the top one may differ. A gap under 0.05 eV is given as 0. None is given unless r²SCAN+rVV10's runs agree in each atom's moment and in the direct gap at the zone's centre, and HSE06 keeps the atoms' spins. The starting order of the spins was picked from collinear starts in one layer, in its own cell and three cells of twice the area, by single points in r²SCAN+rVV10. It needn't be the lowest, or the real crystal's. Another order replaces parallel spins, and a larger cell the layer's own, only if it is over 10 meV lower for each magnetic atom. No other spin state of the atoms, noncollinear order, order between the layers, stacking or charge-density wave is sought. The band gaps weren't checked against measurements.", "check_against_measurements": {"summary": "The gap was compared with those of 43 bulk crystals (Crystallography Open Database), 36 of them with halogens outermost. On the 40 that gave a value it was 0.02 Å too wide on average, and 0.11 Å off in a change between two of them, against 1.0 Å for predicting none. Only three had gaps under 2 Å, which came out about 0.16 Å too narrow, and without them the error is 0.09 Å against 0.46. All but one had at most 8 atoms in a layer's cell, as only half of the list does. The comparison leaves out hydroxides, which are unchecked, and five layers with pnictogens outermost that had been compared earlier, one of which was 1.1 Å wider than its bulk crystal. The stiffnesses were compared with 13 crystals' each, nearly all from a bulk crystal's elastic constants or vibrations, which needn't be a bilayer's. A change in the shear stiffness was off by a factor of 2.3, against 2.7 for predicting none, and one in the normal stiffness by a factor of 2.6, which is no better than predicting none. Without that same pnictogen the factors are 1.5 and 1.9. The work of separation is unchecked.", "properties": {"gap between the layers": {"bar": "met", "least_change_taken_as_resolved": "0.35 Å"}}, "failed": {"normal stiffness": "an error in a change of 0.96 in the logarithm, against a bar of 0.25 and 0.88 for predicting no change"}}, "caution": "Some of these results are doubtful; see the notes after them.", "start": "The layers began as they lie in a measured crystal, of space group 36 (the Crystallography Open Database's entry 9017382; Acta Chemica Scandinavica A 36, 303, 1982). Their gap began at 0.47 Å. Once relaxed, they were pressed 1.2 Å closer and relaxed again, which led to the same energy, within 0.002 J/m².", "spins": "In one layer as it began, parallel spins gave a lower energy than none, in r²SCAN+rVV10. Each layer of the joint began with 2 of its 4 magnetic atoms reversed, in a cell of twice the area. In the relaxed bilayer the magnetic atoms' moments, by Hirshfeld's division, have sizes of 3.99 μB on Fe. The cell's net moment is 0.00 μB.", "k_mesh": [11, 11], "values": {"normal_stiffness_GPa_per_nm": 199.0, "breathing_mode_per_cm": 66.0, "breathing_mode_share_of_rigid_motion": 0.98, "shear_stiffness_GPa_per_nm": 90.6, "shear_modes_per_cm": [25.8, 56.2], "gap_between_outermost_nuclei_angstrom": 0.476, "nearest_atoms": "O–H", "nearest_distance_angstrom": 1.62, "work_of_separation_J_per_m2": 0.904, "rigid_pull_angstrom_and_J_per_m2": [[-0.3605, 0.324], [-0.1805, 0.0667], [-0.0005, 0.0], [0.1795, 0.0436], [0.3595, 0.1407], [0.5395, 0.257], [0.7195, 0.3735], [0.8995, 0.4807], [1.0795, 0.5744]], "one_layer_as_it_lies_in_the_joint": {"method": "HSE06 without spin–orbit coupling", "band_gap_eV": 3.45}, "bilayer": {"method": "HSE06 without spin–orbit coupling", "band_gap_eV": 3.43}}, "structure_before_relaxing": {"lattice_angstrom": [[4.9445, 0.0, 0.0], [1.1323, 4.8131, 0.0], [0.0, 0.0, 27.0]], "symbols": ["Fe", "O", "Fe", "O", "O", "O", "H", "H", "Fe", "O", "Fe", "O", "O", "O", "H", "H", "Fe", "O", "Fe", "O", "O", "O", "H", "H", "Fe", "O", "Fe", "O", "O", "O", "H", "H"], "positions_angstrom": [[2.085, 3.61, 9.566], [3.475, 4.711, 9.926], [1.519, 1.203, 11.169], [2.909, 2.304, 10.809], [2.916, 2.31, 8.16], [3.482, 4.716, 12.575], [2.628, 2.082, 7.468], [3.194, 4.488, 13.267], [3.991, 1.203, 9.566], [5.381, 2.304, 9.926], [4.558, 3.61, 11.169], [5.947, 4.711, 10.809], [5.955, 4.716, 8.16], [5.389, 2.31, 12.575], [5.667, 4.488, 7.468], [5.1, 2.082, 13.267], [0.0, 0.0, 15.831], [1.39, 1.101, 16.191], [2.472, 0.0, 17.434], [3.862, 1.101, 17.074], [3.869, 1.107, 14.425], [1.397, 1.107, 18.84], [3.581, 0.878, 13.733], [1.109, 0.878, 19.532], [3.038, 2.407, 15.831], [4.428, 3.507, 16.191], [0.566, 2.407, 17.434], [1.956, 3.507, 17.074], [1.963, 3.513, 14.425], [4.435, 3.513, 18.84], [1.675, 3.285, 13.733], [4.147, 3.285, 19.532]], "layer": [0, 0, 0, 0, 0, 0, 0, 0, 0, 0, 0, 0, 0, 0, 0, 0, 1, 1, 1, 1, 1, 1, 1, 1, 1, 1, 1, 1, 1, 1, 1, 1], "starting_moments_muB": [4.0, 0.0, 4.0, 0.0, 0.0, 0.0, 0.0, 0.0, -4.0, 0.0, -4.0, 0.0, 0.0, 0.0, 0.0, 0.0, 4.0, 0.0, 4.0, 0.0, 0.0, 0.0, 0.0, 0.0, -4.0, 0.0, -4.0, 0.0, 0.0, 0.0, 0.0, 0.0]}, "structure": {"lattice_angstrom": [[4.8801, -0.0747, 0.0], [1.0448, 4.7675, 0.0], [0.0, 0.0, 25.92]], "symbols": ["Fe", "O", "Fe", "O", "O", "O", "H", "H", "Fe", "O", "Fe", "O", "O", "O", "H", "H", "Fe", "O", "Fe", "O", "O", "O", "H", "H", "Fe", "O", "Fe", "O", "O", "O", "H", "H"], "positions_angstrom": [[2.003, 3.56, 8.907], [3.478, 4.722, 9.333], [1.476, 1.174, 10.781], [2.958, 2.34, 10.358], [2.933, 2.324, 7.631], [3.486, 4.733, 12.056], [2.299, 1.823, 7.102], [2.903, 4.27, 12.722], [3.92, 1.138, 8.907], [5.396, 2.301, 9.333], [4.439, 3.52, 10.781], [5.92, 4.686, 10.358], [5.895, 4.671, 7.631], [5.404, 2.312, 12.056], [5.262, 4.169, 7.102], [4.82, 1.849, 12.722], [-0.002, -0.006, 15.139], [1.473, 1.169, 15.563], [2.441, -0.039, 17.013], [3.911, 1.13, 16.588], [3.924, 1.136, 13.865], [1.452, 1.149, 18.29], [3.339, 0.674, 13.198], [0.819, 0.647, 18.818], [2.961, 2.341, 15.139], [4.435, 3.516, 15.563], [0.524, 2.382, 17.013], [1.993, 3.551, 16.588], [2.006, 3.557, 13.865], [4.414, 3.495, 18.29], [1.421, 3.095, 13.198], [3.781, 2.993, 18.818]], "layer": [0, 0, 0, 0, 0, 0, 0, 0, 0, 0, 0, 0, 0, 0, 0, 0, 1, 1, 1, 1, 1, 1, 1, 1, 1, 1, 1, 1, 1, 1, 1, 1], "moments_muB": [3.99, 0.02, 3.99, 0.01, 0.0, 0.0, 0.0, 0.0, -3.99, -0.02, -3.99, -0.01, 0.0, 0.0, 0.0, 0.0, 3.99, 0.01, 3.99, 0.02, 0.0, 0.0, 0.0, 0.0, -3.99, -0.01, -3.99, -0.02, 0.0, 0.0, 0.0, 0.0]}, "notes_on_the_results": {"warnings": ["The band gaps are those of this static order of the spins, and the bilayer's can depend strongly on the order between its layers. r²SCAN and HSE06 can give ordered moments, and with them a gap, to a crystal that is really a metal."]}, "run_times": ["r²SCAN+rVV10 single points, 2 runs (8 atoms): 8 to 21 s each on 16 vCPUs (AMD EPYC, Intel Xeon).", "r²SCAN+rVV10 relaxation of the lattice in the DFT code, 2 runs (32 atoms): 781 to 1,807 s each on 32 vCPUs (AMD EPYC, Intel Xeon).", "r²SCAN+rVV10 relaxation, 3 runs (16 to 32 atoms): 74 to 95 s each on 32 vCPUs (AMD EPYC, Intel Xeon).", "r²SCAN+rVV10 single points, 102 runs (32 atoms): 17 to 224 s each on 32 vCPUs (AMD EPYC, Intel Xeon).", "r²SCAN+rVV10 and HSE06 band edges (16 atoms): 47 s on 32 vCPUs (AMD EPYC).", "r²SCAN+rVV10 and HSE06 band edges (32 atoms): 168 s on 60 vCPUs (AMD EPYC)."]}